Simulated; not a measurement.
{"formula": "LiIn2GaF6", "space_group": "Fm-3m", "property": "spin–orbit splittings at the band edges", "method": {"name": "r²SCAN with spin–orbit coupling", "program": "dft", "known_error": "In our tests on 11 semiconductors with no atom heavier than tellurium, r²SCAN's split-off energies were typically 5% under the measured ones (in Carrier and Wei, arXiv:cond-mat/0403409), while its gaps are usually too narrow, and its spin splittings have had only one test against measurement (Sakano et al., arXiv:1205.3005)."}, "notes": ["The bands, and so the gap, were made self-consistent with spin–orbit coupling, with no atom moved.", "The crystal has an inversion, which with time reversal keeps every level twofold, so no band's spins are split.", "The remaining notes are on the crystal's structure and ground state.", "The gap of a halide in r²SCAN is typically 25 to 35% too narrow, by our tests."], "structure": {"cell": {"a": 8.187}, "sites": [["Li", "4a", 0, 0, 0], ["In", "8c", 0.25, 0.25, 0.25], ["Ga", "4b", 0.5, 0.5, 0.5], ["F", "24e", 0.266, 0, 0]], "relaxed_in": "r²SCAN", "starting_structure": "a calculated one from the Alexandria database"}, "values": {"r²SCAN_gap_without_the_coupling_eV": 3.22, "r²SCAN_gap_with_the_coupling_eV": 3.2, "valence_top_at": "X", "conduction_bottom_at": "X", "valence_spin_splitting_meV": 0, "valence_spin_splitting_coefficient_α_eV_Å": 0, "conduction_spin_splitting_meV": 0, "conduction_spin_splitting_coefficient_α_eV_Å": 0}, "ground_state": {"method": "r²SCAN", "program": "dft", "energy_above_hull_meV_per_atom": 64, "magnetic_order": "none"}, "notes_on_the_results": {"notes": ["Without the coupling, neither edge is a threefold level that lies clear of the other bands, so no split-off energy is given."]}, "run_times": {"this_property": ["r²SCAN+SOC single point with band energies (10 atoms, 4×4×4 k-mesh, with a search for the band edges over many further k-points): 8 s on 16 vCPUs (Intel Xeon)."]}}